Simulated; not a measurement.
{"formula": "Rb3LiCd2H8", "space_group": "P-3m1", "property": "relaxed structure and formation energy", "method": {"name": "r²SCAN", "program": "dft", "known_error": "On compounds other than oxides and halides in our tests, it missed measured formation enthalpies by 0.06 eV per atom and volumes by 1.6% on average. Its competing phases and elements may have used any of our builds. Put on one zero, their energies agreed within 0.13 meV per atom in nine of ten, but about one magnetic run in fifty ended in another state."}, "notes": ["A learned potential took the relaxation's first steps, and DFT finished it. No distortion of lower symmetry was looked for, except any that an order of spins or orbitals brings, so the crystal may be unstable against one.", "The hull is built from a list of measured and predicted phases of these elements, in the same method. Most of those were relaxed by a learned potential and then loosely by DFT, which in a few left the potential's cell as it was.", "The formation energy leaves out zero-point energy, which matters with so much hydrogen.", "A label such as Rb1 counts that element's sites, in the structure's order.", "The formation energy is relative to bcc Rb, bcc Li, hcp Cd and H₂ molecules.", "Our list of phases has no other structure of this formula, so none was compared.", "The gap in r²SCAN is typically 20 to 30% too narrow, by our tests."], "structure": {"cell": {"a": 5.998, "c": 7.949}, "sites": [["Rb", "1a", 0, 0, 0], ["Rb", "2d", "1/3", "2/3", 0.3295], ["Li", "1b", 0, 0, 0.5], ["Cd", "2d", "1/3", "2/3", 0.7592], ["H", "2d", "1/3", "2/3", 0.9824], ["H", "6i", 0.1689, 0.8311, 0.6643]], "relaxed_in": "r²SCAN", "before_relaxation": {"source": "a calculated one from the Alexandria database", "space_group": "P-3m1", "cell": {"a": 5.997, "c": 7.949}, "sites": [["Rb", "1a", 0, 0, 0], ["Rb", "2d", "1/3", "2/3", 0.3293], ["Li", "1b", 0, 0, 0.5], ["Cd", "2d", "1/3", "2/3", 0.76], ["H", "2d", "1/3", "2/3", 0.9849], ["H", "6i", 0.1674, 0.8326, 0.6642]]}}, "values": {"formation_energy_eV_per_atom": -0.221, "energy_above_hull_meV_per_atom": 27, "cohesive_energy_eV_per_atom": 1.98, "band_gap_eV": 4.17, "gap_is_direct": false, "least_direct_gap_eV": 4.49, "density_g_per_cm3": 3.33, "volume_Å3_per_atom": 17.69, "magnetic_order": "none", "dimensions_of_bonding": 3, "is_polar": false, "nearest_neighbours_Å": {"Cd–H": 1.77, "Li–H": 2.19, "Rb–H": 2.76}, "neighbours": {"Rb1": "12 H (6 at 3.19 and 6 at 3.47 Å)", "Rb2": "10 H (1 at 2.76, 6 at 3.00 and 3 at 3.16 Å)", "Li": "6 H at 2.19 Å [LiH₆ octahedron]", "Cd": "4 H (1 at 1.77 and 3 at 1.87 Å) [CdH₄ tetrahedron, angles 105 to 114°]", "H1": "1 Cd at 1.77 Å and 4 Rb (1 at 2.76 and 3 at 3.47 Å)", "H2": "1 Cd at 1.87 Å, 1 Li at 2.19 Å and 4 Rb (2 at 3.00, 1 at 3.16 and 1 at 3.19 Å)"}, "shortest_distances_of_other_pairs_Å": {"Rb–Cd": 3.42, "Rb–Li": 3.72}, "lowest_mixture_of_other_formulas": [{"formula": "Rb2CdH4", "space_group": "Pnma", "share_of_atoms": 0.74, "formation_energy_eV_per_atom": -0.239, "structure_is_by_analogy": true}, {"formula": "LiH", "space_group": "Fm-3m", "share_of_atoms": 0.143, "formation_energy_eV_per_atom": -0.468, "structure_is_from": "the Materials Project"}, {"formula": "H2", "share_of_atoms": 0.077}, {"formula": "RbCd13", "space_group": "Fm-3c", "share_of_atoms": 0.04, "formation_energy_eV_per_atom": -0.089, "structure_is_from": "the Materials Project"}], "energy_above_that_mixture_meV_per_atom": 27}, "notes_on_the_results": {"notes": ["Through its 6 H, Li shares corners with 6 Cd. Through its 4 H, Cd shares corners with 3 Li. That count leaves out Rb.", "No moments survive from a start with parallel spins.", "The band gap is indirect, from a point near k = (0.08, 0.08, 0) to K. The least direct gap lies at a point near k = (0, 0, 0.4). Here k is in the reciprocal axes of the conventional cell."]}, "run_times": {"relaxation_and_ground_state": ["The learned potential PET-MAD, first guess at the structure, which DFT may not use (14 atoms): 12 s on 4 vCPUs (AMD EPYC).", "r²SCAN single point, 2 runs (14 atoms): 12 s (36 k-points, spin-polarised) and 16 s (240 k-points) on 4 vCPUs (Intel Xeon).", "r²SCAN relaxation (14 atoms, 36 k-points, 5 steps): 11 s on 4 vCPUs (Intel Xeon).", "r²SCAN single point with band energies, 3 runs (14 atoms, 36 k-points): from 6 s (bands at 29 k-points) to 14 s (bands at 40 k-points) on 4 vCPUs (Intel Xeon), summing to 29 s.", "Together these used 5.3 vCPU-minutes."]}}